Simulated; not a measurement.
{"formula": "MgNiSnO4", "space_group": "Imma", "property": "magnetic ground state among collinear orders", "method": {"name": "r²SCAN+U (U = 2.4 eV on Ni)", "program": "dft", "known_error": "On oxides and halides with a U in our tests, it told rightly whether a magnet has a net moment or is an antiferromagnet in 158 of 184, missed measured ordered moments by 0.3 μB on average, and gave an order to 10 of 11 that really have none. Its competing phases and elements may have used one too. Put on one zero, their energies agreed within 0.13 meV per atom in nine of ten, but about one magnetic run in fifty ended in another state."}, "notes": ["The moments are spins alone, and a site's is that within a sphere whose radius is about 0.4 of its atom's shortest bond.", "A label such as O1 counts that element's sites, in the structure's order.", "The values with spin–orbit coupling rest on a further run, with no atom moved and the spins started along c. All the others leave it out.", "In our tests on oxides of divalent Mn or Ni, the gap in r²SCAN with a U was mostly too narrow, by up to 1.8 eV."], "caution": "Some of these results are doubtful; see the notes after them.", "structure": {"cell": {"a": 6.034, "b": 6.218, "c": 8.562}, "sites": [["Mg", "4e", 0, 0.25, 0.6344], ["Ni", "4c", 0.25, 0.25, 0.25], ["Sn", "4a", 0, 0, 0], ["O", "8h", 0, 0.0173, 0.2369], ["O", "8i", 0.2327, 0.25, 0.0035]], "relaxed_in": "r²SCAN+U (U = 2.4 eV on Ni)", "starting_structure": "a calculated one from the Alexandria database"}, "values": {"magnetic_order": "antiferromagnetic", "kind_of_order_is_decided_in_this_method": true, "net_moment_μB_per_formula_unit": 0.0, "site_moments_μB": {"Ni": [1.7, -1.7], "O1": [0.08, -0.08], "O2": [0.04, -0.04]}, "with_spin_orbit": {"sizes_of_spin_moments_μB": {"Ni": 1.7}}, "without_it_on_the_same_k_points": {"sizes_of_spin_moments_μB": {"Ni": 1.7}}, "list_of_orders": [{"order": "the ground state's order (spins opposed in none of the Ni–Ni pairs at 3.02 Å, all at 5.29 Å and none at 6.22 Å)", "energy_meV_per_magnetic_atom": -4.2}, {"order": "spins opposed in none of the Ni–Ni pairs at 3.02 Å, half at 5.29 Å and all at 6.22 Å", "energy_meV_per_magnetic_atom": -2.6}, {"order": "spins opposed in half of the Ni–Ni pairs at 3.02 Å, half at 5.29 Å and all at 6.22 Å", "energy_meV_per_magnetic_atom": -1.2}, {"order": "spins opposed in half of the Ni–Ni pairs at 3.02 Å, half at 5.29 Å and none at 6.22 Å", "energy_meV_per_magnetic_atom": -0.8}, {"order": "parallel spins", "energy_meV_per_magnetic_atom": 0}, {"order": "spins opposed in all of the Ni–Ni pairs at 3.02 Å, none at 5.29 Å and none at 6.22 Å", "energy_meV_per_magnetic_atom": 0.8}]}, "ground_state": {"method": "r²SCAN+U", "program": "dft", "energy_above_hull_meV_per_atom": 12}, "notes_on_the_results": {"notes": ["By their coarse meshes of k-points, the list's energies can be several meV off.", "Spins are parallel out to 3.02 Å, and opposed in all of the Ni–Ni pairs at 5.29 Å and in none at 6.03 Å. The spins form alternating (001) layers, 4.3 Å apart.", "This is the lowest state found from ten collinear starts. The list's distances and energies, per Ni, are from rougher runs with fewer k-points, on the structure relaxed from parallel spins. With the full k-points, and relaxed only where that promised a gain, this state lies 4.2 meV per Ni below parallel spins. Relaxing this order promised next to no gain, so its structure is the one to which the parallel start relaxed. The list leaves out further states, from +2.5 up."]}}